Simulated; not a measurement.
{"formula": "AsPO5", "space_group": "C2/c", "property": "Seebeck coefficient against doping and temperature", "of": {"carriers": "holes"}, "method": {"name": "Boltzmann equation at a constant relaxation time, on r²SCAN's bands with spin–orbit coupling", "program": "The DFT code and BoltzTraP2 26.3.1", "known_error": "In our only tests with gaps over 1 eV in r²SCAN, on three oxides and TiCoSb, whose gaps reach 2.2 eV, it fell short of all 14 measured coefficients, typically by a third."}, "notes": ["BoltzTraP2 interpolated the bands from 152 k-points that symmetry leaves distinct, and misses further points near the edges by about 1 meV.", "Each mass is that of one parabolic band with as many holes and the same conductivity or Seebeck coefficient.", "The values without an axis are for grains of all orientations side by side. In so low a symmetry the axes are the conductivity's principal ones, which are found anew at each doping and temperature.", "While one sign of carrier conducts, the coefficient depends on how the relaxation time changes with energy, and not on its length. The second set of values has scattering in proportion to the density of states, which in doped crystals missed measurements by more, nearly always falling short, and sometimes had the wrong sign.", "Doping only moves the Fermi level in the static crystal's bands, which is crude at 10²¹ per cm³. Phonon drag and polarons are left out, and whether the crystal can be so doped or so heated isn't calculated.", "The remaining notes are on the crystal's structure and ground state.", "The gap in r²SCAN is typically 20 to 30% too narrow, by our tests."], "caution": "Some of these results are doubtful; see the notes after them.", "structure": {"cell": {"a": 6.379, "b": 7.843, "c": 6.536, "beta": 114.58}, "sites": [["As", "4a", 0, 0, 0], ["P", "4e", 0, 0.3256, 0.25], ["O", "4e", 0, 0.9145, 0.25], ["O", "8f", 0.1001, 0.2118, 0.1201], ["O", "8f", 0.1912, 0.439, 0.4137]], "relaxed_in": "r²SCAN", "starting_structure": "a calculated one from the Alexandria database"}, "values": {"net_doping_per_cm3": [1e+18, 1e+19, 1e+20, 1e+21], "seebeck_coefficient_microvolt_per_K": {"300 K": [715, 517, 324, 161], "600 K": [818, 619, 422, 229], "900 K": [860, 661, 463, 267]}, "seebeck_coefficient_with_scattering_by_density_of_states_microvolt_per_K": {"300 K": [608, 411, 218, 67], "600 K": [737, 539, 343, 164], "900 K": [803, 605, 408, 217]}, "seebeck_coefficient_by_axis_microvolt_per_K": {"best conducting": {"300 K": [703, 505, 312, 153], "600 K": [820, 622, 425, 236], "900 K": [865, 667, 468, 272]}, "second": {"300 K": [750, 553, 360, 186], "600 K": [822, 624, 426, 227], "900 K": [854, 656, 458, 260]}, "third": {"300 K": [702, 504, 311, 141], "600 K": [798, 600, 402, 210], "900 K": [851, 653, 455, 260]}}, "conductivity_over_relaxation_time_1e18_per_ohm_m_s": {"300 K": [0.0074, 0.074, 0.73, 6.2], "600 K": [0.0051, 0.051, 0.51, 4.8], "900 K": [0.0041, 0.041, 0.4, 3.9]}, "conductivity_over_relaxation_time_by_axis_1e18_per_ohm_m_s": {"best conducting": {"300 K": [0.013, 0.13, 1.2, 9.9], "600 K": [0.0084, 0.083, 0.83, 7.8], "900 K": [0.0068, 0.068, 0.67, 6.5]}, "second": {"300 K": [0.0057, 0.057, 0.57, 5.6], "600 K": [0.0047, 0.047, 0.47, 4.4], "900 K": [0.0037, 0.037, 0.37, 3.5]}, "third": {"300 K": [0.0039, 0.039, 0.38, 3.1], "600 K": [0.0024, 0.024, 0.23, 2.1], "900 K": [0.0017, 0.017, 0.17, 1.6]}}, "fermi_level_below_the_valence_band_top_eV": {"300 K": [-0.14, -0.08, -0.02, 0.05], "600 K": [-0.36, -0.25, -0.13, 0.0], "900 K": [-0.61, -0.43, -0.25, -0.06]}, "conductivity_mass_in_electron_masses": {"300 K": [3.8, 3.8, 3.9, 4.5], "600 K": [5.5, 5.5, 5.5, 5.9], "900 K": [6.9, 6.9, 7.0, 7.3]}, "seebeck_mass_in_electron_masses": {"300 K": [5.6, 5.6, 5.7, 6.8], "600 K": [6.1, 6.2, 6.2, 6.2], "900 K": [5.7, 5.7, 5.7, 5.6]}, "highest_power_factor_over_relaxation_time_1e10_W_per_m_K2_s": {"300 K": 16, "600 K": 25, "900 K": 28}, "doping_at_that_power_factor_per_cm3": {"300 K": 1e+21, "600 K": 1e+21, "900 K": 1e+21}, "seebeck_coefficient_at_that_power_factor_microvolt_per_K": {"300 K": 161, "600 K": 229, "900 K": 267}, "gap_of_these_bands_eV": 3.56}, "ground_state": {"method": "r²SCAN", "program": "dft", "energy_above_hull_meV_per_atom": 14, "magnetic_order": "none"}, "notes_on_the_results": {"notes": ["The bands have a gap of 3.56 eV, against a gap of 3.56 eV without spin–orbit coupling.", "Within 0.3 eV of their top, the valence bands have maxima at Γ (one valley), at a point near k = (0.48, 0, −0.25) (2 valleys, 0.05 eV lower), at a point near k = (0.5, 0, 0.25) (2 valleys, 0.18 eV lower) and at a point near k = (0.33, 0, −0.38) (2 valleys, 0.20 eV lower). Here k is in the reciprocal axes of the conventional cell. Valleys with a barrier of under 15 meV between them count as one.", "The highest power factor is sought among the dopings of 10¹⁷ to 10²¹ per cm³ that give the coefficient the carriers' own sign, and leave the Fermi level within 0.5 eV of the gap. At 300, 600 and 900 K it is still rising at one of those limits.", "The remaining notes are on the crystal's structure and ground state.", "The crystal lies 14 meV per atom above another structure of this formula, a measured one (COD 9012344) in space group P2_12_12_1."]}, "run_times": {"this_property": ["r²SCAN+SOC single point with band energies, 2 runs (14 atoms, 84 k-points): 14 s (bands at 90 k-points) and 30 s (bands at 86 k-points) on 16 vCPUs (Intel Xeon).", "BoltzTraP2, band interpolation and Boltzmann transport (14 atoms, 10 bands, 152 irreducible k-points): 8 s on 4 vCPUs (Intel Xeon).", "BoltzTraP2, band interpolation and search for valleys (14 atoms, 10 bands, 152 irreducible k-points): 2 s on 4 vCPUs (Intel Xeon).", "Together these used 12 vCPU-minutes."]}}